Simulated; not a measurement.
{"formula": "Ga2OsO6", "space_group": "P4_2/mnm", "property": "relaxed structure and formation energy", "method": {"name": "r²SCAN", "program": "dft", "known_error": "On oxides and halides in our tests, it missed measured formation enthalpies by 0.07 eV per atom and volumes by 1% on average. Its competing phases and elements may have used any of our builds. Put on one zero, their energies agreed within 0.13 meV per atom in nine of ten, but about one magnetic run in fifty ended in another state."}, "notes": ["A learned potential took the relaxation's first steps, and DFT finished it. No distortion of lower symmetry was looked for, except any that an order of spins or orbitals brings, so the crystal may be unstable against one.", "The values with spin–orbit coupling rest on a further run, with no atom moved. All the others leave it out.", "The hull is built from a list of measured and predicted phases of these elements, in the same method. Most of those were relaxed by a learned potential and then loosely by DFT, which in a few left the potential's cell as it was.", "In our tests the cohesive energies of 22 transition metals missed by 0.4 eV per atom on average, and a compound carries its elements' errors in proportion.", "A label such as O1 counts that element's sites, in the structure's order.", "Our list of phases has no other structure of this formula, so none was compared."], "caution": "Some of these results are doubtful; see the notes after them.", "values": {"formation_energy_eV_per_atom": -1.595, "energy_above_hull_meV_per_atom": 36, "cohesive_energy_eV_per_atom": 5.02, "band_gap_eV": 0.0, "states_at_fermi_level_per_eV_per_atom": 0.25, "unenhanced_sommerfeld_coefficient_mJ_per_K2_per_mol_of_atoms": 0.58, "density_g_per_cm3": 7.7, "volume_Å3_per_atom": 10.2, "magnetic_order": "none", "formation_energy_with_spin_orbit_eV_per_atom": -1.603, "band_gap_with_spin_orbit_eV": 0.0, "states_at_fermi_level_with_spin_orbit_per_eV_per_atom": 0.19, "dimensions_of_bonding": 3, "is_polar": false, "nearest_neighbours_Å": {"Os–O": 1.85, "Ga–O": 1.93}, "neighbours": {"Ga": "6 O (2 at 1.93, 2 at 1.97 and 2 at 2.04 Å) [GaO₆ octahedron, angles 77 to 101°]", "Os": "6 O (2 at 1.85 and 4 at 1.94 Å) [OsO₆ octahedron, angles 79 to 101°]", "O1": "1 Os at 1.85 Å and 2 Ga at 2.04 Å", "O2": "2 Ga at 1.93 and 1.97 Å and 1 Os at 1.94 Å"}, "shortest_distances_of_other_pairs_Å": {"Ga–Os": 3.04, "Ga–Ga": 3.11}, "lowest_mixture_of_other_formulas": [{"formula": "Ga2O3", "space_group": "C2/m", "share_of_atoms": 0.556, "formation_energy_eV_per_atom": -2.087, "structure_is_from": "the Materials Project"}, {"formula": "Os2O5", "space_group": "C2/c", "share_of_atoms": 0.259, "formation_energy_eV_per_atom": -1.088, "structure_is_from": "OQMD"}, {"formula": "OsO4", "space_group": "C2/c", "share_of_atoms": 0.185, "formation_energy_eV_per_atom": -1.023, "structure_is_from": "the Materials Project"}], "energy_above_that_mixture_meV_per_atom": 36}, "structure": {"cell": {"a": 4.47, "c": 9.187}, "sites": [["Ga", "4e", 0, 0, 0.3308], ["Os", "2a", 0, 0, 0], ["O", "4f", 0.2922, 0.2922, 0], ["O", "8j", 0.3052, 0.3052, 0.3364]], "relaxed_in": "r²SCAN", "before_relaxation": {"source": "a calculated one from the Alexandria database", "space_group": "P4_2/mnm", "cell": {"a": 4.543, "c": 9.279}, "sites": [["Ga", "4e", 0, 0, 0.3319], ["Os", "2a", 0, 0, 0], ["O", "4f", 0.2932, 0.2932, 0], ["O", "8j", 0.3062, 0.3062, 0.3371]]}}, "notes_on_the_results": {"notes": ["The states at the Fermi level are averaged over about 0.1 eV. Its bands overlap so little that this average may be what gives it most of them, so they and the Sommerfeld coefficient are only rough.", "Through its 6 O, Ga shares edges with 1 Ga and 1 Os, and corners with 4 Ga (Ga–O–Ga 127°) and 4 Os. Through its 6 O, Os shares edges with 2 Ga, and corners with 8 Ga.", "The formation energy is relative to α-Ga, hcp Os and O₂ molecules.", "No lower state came from starting with parallel or opposed spins.", "It has no gap, as the valence and conduction bands overlap, by at least 0.14 eV.", "With spin–orbit coupling it has no gap, as the valence and conduction bands touch. Without it there is none, as they overlap by at least 0.14 eV."]}, "run_times": {"relaxation_and_ground_state": ["The learned potential PET-MAD, first guess at the structure, which DFT may not use (18 atoms): 26 s on 4 vCPUs (Intel Xeon).", "r²SCAN single point, 8 runs (18 atoms): from 10 s (128 k-points, light settings) to 58 s (486 k-points) on 4 vCPUs (Intel Xeon), summing to 3.0 min.", "r²SCAN single point, 3 runs (36 atoms, spin-polarised, light settings): from 15 s to 60 s (both of those: 64 k-points) on 16 vCPUs (Intel Xeon), summing to 92 s.", "r²SCAN relaxation (18 atoms, 196 k-points, 6 steps): 11 s on 16 vCPUs (Intel Xeon).", "r²SCAN single point with band energies, 2 runs (18 atoms, 294 k-points): 18 s (bands at 126 k-points) and 28 s (bands at 371 k-points) on 16 vCPUs (Intel Xeon).", "r²SCAN single point with band energies, 2 runs (18 atoms, 294 k-points): 16 s (bands at 11 k-points) and 18 s (bands at 18 k-points) on 4 vCPUs (Intel Xeon).", "r²SCAN single point with density of states (18 atoms, 128 k-points, 1,024-point k-mesh for the density of states): 22 s on 16 vCPUs (Intel Xeon).", "r²SCAN+SOC single point with density of states (18 atoms, 128 k-points, 1,024-point k-mesh for the density of states): 4.7 min on 16 vCPUs (Intel Xeon).", "r²SCAN+SOC single point with band energies (18 atoms, 128 k-points, bands at 14 k-points): 18 s on 16 vCPUs (Intel Xeon).", "Together these used 2.4 vCPU-hours."]}}